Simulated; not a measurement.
{"formula": "Li2BaGeTeS3", "space_group": "Cm", "property": "band gap", "method": {"name": "HSE06, without phonons or spin–orbit coupling, but for the values that name the coupling", "program": "dft", "known_error": "In our tests on 150 semiconductors to which it gave 1 to 4 eV, HSE06 missed the measured gap by 0.3 eV on average, and was up to about 1 eV too narrow in ionic ones."}, "notes": ["The change that spin–orbit coupling makes to the gap is from HSE06 made self-consistent with it.", "Coordinates of k are in the reciprocal axes of the conventional cell."], "structure": {"cell": {"a": 8.335, "b": 9.356, "c": 6.422, "beta": 128.53}, "sites": [["Li", "4b", 0, 0.2282, 0], ["Ba", "2a", 0.4902, 0, 0.5277], ["Ge", "2a", 0.9379, 0, 0.46], ["Te", "2a", 0.3093, 0, 0.8905], ["S", "2a", 0.9265, 0, 0.105], ["S", "4b", 0.2931, 0.3063, 0.4779]], "relaxed_in": "r²SCAN+rVV10", "starting_structure": "a calculated one from the Open Quantum Materials Database"}, "values": {"band_gap_eV": 2.38, "gap_type": "direct", "valence_top_at": "zone-boundary point k = (1, 0, −0.5)", "conduction_bottom_at": "zone-boundary point k = (1, 0, −0.5)", "least_direct_gap_eV": 2.38, "band_gap_with_spin_orbit_eV": 2.34, "least_direct_gap_with_spin_orbit_eV": 2.34}, "ground_state": {"method": "r²SCAN+rVV10", "program": "dft", "energy_above_hull_meV_per_atom": 31, "band_gap_eV": 1.8, "band_gap_with_spin_orbit_eV": 1.77, "magnetic_order": "none"}, "run_times": {"this_property": ["HSE06 single point with band energies, 2 runs (8 atoms, bands at 1 k-point): 17 s (3×3×3 k-mesh) and 18 s (48 k-points) on 16 vCPUs (Intel Xeon).", "HSE06+SOC single point with band energies (8 atoms, 3×3×3 k-mesh, bands at 1 k-point): 53 s on 16 vCPUs (Intel Xeon).", "Together these used 23 vCPU-minutes."]}}